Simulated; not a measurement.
{"subject": "Diffusion of one Pb adatom on Si(111), with one Cl on each top Si atom", "series": ["Adatoms on Si(111), with one Cl on each top Si atom, in which the adatom changes"], "substrate": "The cell has Cl₉H₉Si₅₄ and one adatom, in 11.53 × 11.53 Å at 120°, and is 26.1 Å high. The slab was cut from the bulk crystal, with 3 bilayers and an H-capped back. The lowest bilayer and its H are held. Its lattice constants are r²SCAN+rVV10's. The clean slab was relaxed in each semilocal method, also from one random shake, which found nothing lower by over 0.02 eV.", "method": {"r²SCAN+rVV10": "Plane-wave PAW in the DFT code, with a cutoff of 510 eV (the middle of a smooth one), 2 × 2 k-points centred on Γ, Gaussian smearing of 0.01 eV extrapolated to zero, and a dipole correction. Spin is collinear, with a free moment. Each site and saddle is converged to 0.03 eV/Å on DFT's own forces, and each saddle's DFT curvature along its path is negative or nearly zero, unless a doubt says otherwise. Forces had an SCF tolerance of 1e-6 eV an atom, which is looser than the default. Each energy had the default, and the program's search for lower electronic states.", "rev-vdW-DF2": "Converged in the same way in the same cell, with a cutoff of 510 eV. Its points began at r²SCAN+rVV10's, and it had no search of its own for other sites or paths.", "PBEsol": "Converged in the same way in the same cell, with a cutoff of 510 eV. Its points began at r²SCAN+rVV10's, and it had no search of its own for other sites or paths.", "HSE06+D3(BJ)": "Single points on r²SCAN+rVV10's structures, at 510 eV, with the search for lower electronic states. D3 has its published weights, under which its coefficients can jump along a path, so the barriers are HSE06's without it. Only each route's highest saddle was repeated.", "search": "The learned potential PET-MAD-S v1.6.0 and then PET-OMat-S v1.0.0, corrected to this case's 59 r²SCAN+rVV10 points, proposed the structures. From 8 unlike places it found 4 sites and traced 5 paths between sites. Exchange with the surface's atoms isn't covered. Every energy here is DFT's, but which sites a saddle joins, and the stability of each point in other directions, rest on that corrected potential. Two uncorrected potentials also relaxed starts on and between the surface's caps. DFT tried 4 proposals of theirs, which gave a site under the lowest until then. One more round let routes stop at minima beneath the surface that lie above the lowest site, and gave no clearly lower route on the corrected potential.", "left_out": "The energies have no zero-point or thermal part, and no spin–orbit coupling. The cell is neutral, and the surface has no defects but those named."}, "known_errors": ["Against 87 measured barriers on flat faces, mostly of metals, r²SCAN+rVV10's median error is 26% (0.08 eV), more often too high than too low, which misses our mark of 20%. Between cases that share an adatom or a substrate and differ by over 0.1 eV, it has the right order in 169 of 186 pairs, with a mean error of 47% of the mean difference. The measurements have errors too, and those of different laboratories sometimes differ severalfold. Only 9 of them aren't on metals (Ge(001), Si(001), TiO2(110), graphene), and there the median error is 31% (0.09 eV), or 26% in PBEsol.", "Against 26 measured adsorption energies of metal atoms, nearly all on metals, r²SCAN+rVV10's median error is 26% (0.53 eV; always guessing the measured median gives 15%), and it binds too strongly in 21. That misses our mark of 10%.", "A harder search from other starts, begun on another potential, was made for 19 random cases of this sort (4 slower ones, on the less symmetric faces above all, had not ended, and may do worse). It changed 1 of 18 barriers by over 0.03 eV (+0.12 eV), and 3 more had a value in only one of the searches. Rearranged structures are only met by chance, and it met one over 0.1 eV below the usual search's lowest in 4 of those cases. In one its lowest site was 0.1 eV (3%) lower.", "Thicker or wider slabs of this sort weren't tried with an adatom."], "meanings": "An adsorption energy is from the clean slab and the free atom, and is negative where the atom binds. A barrier for hopping is the highest saddle on the lowest route that was found from the adatom's lowest site to a copy of it, less that site's energy. A structure counts as rearranged, and not as a site, if an atom of the slab has left its place, or if the adatom lies over 2 Å below where it would touch the slab from above (by covalent radii). The capping Cl isn't counted in that height, so a site may lie between the caps or under them. At a site no such Cl has come off the slab.", "doubts": ["Some of these results are doubtful; see the notes after them."], "energies_eV": {"barrier for hopping, in the easiest direction": {"r²SCAN+rVV10": 0.308, "rev-vdW-DF2": 0.335, "PBEsol": 0.259, "HSE06": 0.406}, "adsorption energy": {"r²SCAN+rVV10": -0.908, "rev-vdW-DF2": -1.133, "PBEsol": -1.392, "HSE06+D3(BJ)": -1.075}}, "agreement_between_methods": ["The barrier for hopping spans 0.147 eV among these 4 methods, or 45% of their mean size.", "The adsorption energy spans 0.484 eV among these 4 methods, or 43% of their mean size.", "They agree on the sign of each energy that more than one of them gives."], "rates_per_second": {"about": "At 25, 100, 250 and 400 °C, for crossing one copy of that saddle from the site that its barrier counts from, by transition-state theory with no tunnelling or recrossing. Every method takes r²SCAN+rVV10's prefactors, which treat the adatom alone, on a held slab, as a quantum harmonic oscillator. The prefactors haven't been checked against measurements, and an error of 0.1 eV in a barrier changes a rate 49-fold at 25 °C and 5.6-fold at 400 °C.", "hopping, in the easiest direction": {"prefactor": "2.5e12, 2.5e12, 2.5e12, 2.5e12 (from vibrations of 2.1, 2.1 and 2.6 THz at the site, and 1.7 and 2.7 THz across the saddle)", "r²SCAN+rVV10": "1.6e7, 1.8e8, 2.7e9, 1.2e10", "rev-vdW-DF2": "5.5e6, 7.6e7, 1.5e9, 7.8e9", "PBEsol": "1.1e8, 8.0e8, 8.1e9, 2.9e10", "HSE06": "3.5e5, 8.3e6, 3.1e8, 2.3e9", "fastest_over_slowest": "3.1e2, 97, 26, 13"}}, "routes_in_r²SCAN+rVV10": {"barrier for hopping, in the easiest direction": "Routes of this height span the whole plane. On the corrected potential one of them has 2 moves, of 2.2 and 2.2 Å, and advances by (-1.9, 3.3) Å."}, "sites_and_saddles_in_r²SCAN+rVV10": {"lowest site": {"nearest_neighbours_A": "3 Cl at 2.84, 1 Si at 2.91", "height_over_the_clean_slab's_outermost_atom_A": 0.74, "most_displaced_atom_of_the_slab": "Si, by 0.66 Å", "adatom's_Hirshfeld_moment_muB": 0.0, "highest_filled_and_lowest_empty_level_at_the_sampled_k_points_from_the_vacuum_eV": {"r²SCAN+rVV10": [-4.44, -3.96], "HSE06+D3(BJ)": [-4.58, -3.87]}, "atoms_around_the_adatom_A": "Pb 0.00 0.00 0.00; Cl 0.00 2.75 -0.70; Cl 2.39 -1.38 -0.70; Cl -2.39 -1.38 -0.70; Si 0.00 0.00 -2.91; Si 2.01 -1.16 -2.81; Si 0.00 2.32 -2.81; Si -2.01 -1.16 -2.81"}, "saddle of the hop": {"energy_over_the_lowest_site_eV": 0.308, "nearest_neighbours_A": "2 Cl at 2.74, 1 Cl at 3.15, 1 Cl at 3.20", "height_over_the_clean_slab's_outermost_atom_A": 0.66, "most_displaced_atom_of_the_slab": "Cl, by 0.72 Å", "adatom's_Hirshfeld_moment_muB": 0.5, "cell's_moment_muB": 1.0, "highest_filled_and_lowest_empty_level_at_the_sampled_k_points_from_the_vacuum_eV": {"HSE06+D3(BJ)": [-3.92, -3.81]}, "adatom's_rough_share_of_the_motion_along_the_path": 0.79, "atoms_around_the_adatom_A": "Pb 0.00 0.00 0.00; Cl -1.30 -2.29 -0.78; Cl 1.34 2.26 -0.78; Cl -2.67 1.54 -0.63; Cl 2.73 -1.57 -0.60; Si 1.04 1.74 -2.85; Si -0.98 -1.77 -2.85; Si 0.92 -0.53 -3.38"}, "other site 1": {"energy_over_the_lowest_site_eV": 0.049, "nearest_neighbours_A": "3 Cl at 2.81, 1 Si at 3.40, 2 Si at 3.41", "height_over_the_clean_slab's_outermost_atom_A": 0.49, "most_displaced_atom_of_the_slab": "Cl, by 0.55 Å", "adatom's_Bader_charge_e": 0.67, "adatom's_Hirshfeld_moment_muB": 0.0, "highest_filled_and_lowest_empty_level_at_the_sampled_k_points_from_the_vacuum_eV": {"r²SCAN+rVV10": [-4.41, -4.06]}, "atoms_around_the_adatom_A": "Pb 0.00 0.00 0.00; Cl 0.00 -2.76 -0.49; Cl 2.39 1.38 -0.49; Cl -2.39 1.38 -0.49; Si 1.93 1.12 -2.57; Si 0.00 -2.23 -2.57; Si -1.94 1.12 -2.57; Si 0.00 2.21 -3.28; Si 1.92 -1.11 -3.28; Si -1.92 -1.11 -3.28"}, "other site 2": {"energy_over_the_lowest_site_eV": 0.292, "nearest_neighbours_A": "2 Cl at 2.81", "height_over_the_clean_slab's_outermost_atom_A": 1.93, "most_displaced_atom_of_the_slab": "Si, by 0.12 Å", "adatom's_Hirshfeld_moment_muB": 1.0, "cell's_moment_muB": 2.0, "atoms_around_the_adatom_A": "Pb 0.00 0.00 0.00; Cl 0.70 -1.91 -1.94; Cl -1.31 1.56 -1.94; Cl 2.58 1.49 -1.95; Cl -3.11 -1.80 -1.93; Si -1.22 1.52 -4.11; Si 0.71 -1.82 -4.11"}}, "clean_surface": {"band_edges_on_a_Γ_centred_3x3_mesh_from_the_vacuum_eV": {"r²SCAN+rVV10": [-5.93, -4.74], "HSE06+D3(BJ)": [-6.26, -4.64]}, "the_same_at_the_k_points_of_the_adatom's_runs,_which_can_miss_the_edges": {"r²SCAN+rVV10": [-5.93, -4.74], "HSE06+D3(BJ)": [-6.26, -4.64]}}, "free_atom": {"moment_muB": {"r²SCAN+rVV10": 2.0, "rev-vdW-DF2": 2.0, "PBEsol": 2.0, "HSE06+D3(BJ)": 2.0}, "has_fractional_occupations_in": ["rev-vdW-DF2", "PBEsol"]}, "notes_on_the_results": {"doubts": ["In r²SCAN+rVV10 the saddle of the hop has partly filled or nearly touching levels, so the energy and moment there may depend on the cell and the k-mesh, and no polaron was sought.", "For the lowest site, the program warned in HSE06+D3(BJ) that D3's coefficients switch near this geometry, which affects the adsorption energy.", "For the saddle of the hop, the program warned in HSE06+D3(BJ) that the gap may close between the k-points."]}, "run_times": ["r²SCAN+rVV10 relaxation of a clean slab (72 atoms): 63 s on 16 vCPUs (AMD EPYC).", "search for sites and paths on the learned potential PET-MAD-S v1.6.0 (73 atoms): 41 s on 8 vCPUs (Intel Xeon).", "r²SCAN+rVV10 single points that steer the search in the DFT code, 11 runs (73 atoms): 12 to 40 s each on one H100.", "search for sites and paths on the learned potential PET-OMat-S v1.0.0, corrected to the DFT points so far, 6 runs (73 atoms): 88 to 214 s each on 8 vCPUs (AMD EPYC, Intel Xeon).", "r²SCAN+rVV10 points that settle a minimum, and its search for lower states, in the DFT code, 5 runs (73 atoms): 37 to 110 s each on one H100.", "r²SCAN+rVV10 points that settle a saddle, and its search for lower states, in the DFT code, 3 runs (73 atoms): 51 to 174 s each on one H100.", "search for sites between the caps, on the learned potential PET-MAD-S v1.6.0 (73 atoms): 42 s on 16 vCPUs (AMD EPYC).", "search for sites between the caps, on the learned potential PET-OMat-S v1.0.0 (73 atoms): 31 s on 16 vCPUs (Intel Xeon).", "r²SCAN+rVV10 single point of a clean slab, with the search for lower states, in the DFT code (72 atoms): 93 s on 16 vCPUs (AMD EPYC).", "r²SCAN+rVV10 states of a free atom in the DFT code (1 atoms): 174 s on 8 vCPUs (AMD EPYC).", "r²SCAN+rVV10 single point of a clean slab, for its band edges, in the DFT code (72 atoms): 9 s on one H200.", "r²SCAN+rVV10 single points for the adatom's vibrations in the DFT code, 2 runs (73 atoms): 17 to 21 s each on one H100.", "rev-vdW-DF2 relaxation of a clean slab, 2 runs (72 atoms): 29 to 135 s each on 16 vCPUs (AMD EPYC).", "rev-vdW-DF2 single point of a clean slab, with the search for lower states, in the DFT code (72 atoms): 70 s on 16 vCPUs (AMD EPYC).", "rev-vdW-DF2 states of a free atom in the DFT code (1 atoms): 73 s on 8 vCPUs (AMD EPYC).", "rev-vdW-DF2 points that settle a minimum, and its search for lower states, in the DFT code, 3 runs (73 atoms): 29 to 64 s each on one H100.", "rev-vdW-DF2 points that settle a saddle, and its search for lower states, in the DFT code (73 atoms): 39 s on one H100.", "PBEsol relaxation of a clean slab, 2 runs (72 atoms): 15 to 85 s each on 16 vCPUs (AMD EPYC).", "PBEsol single point of a clean slab, with the search for lower states, in the DFT code (72 atoms): 77 s on 16 vCPUs (AMD EPYC).", "PBEsol states of a free atom in the DFT code (1 atoms): 90 s on 8 vCPUs (AMD EPYC).", "PBEsol points that settle a minimum, and its search for lower states, in the DFT code, 3 runs (73 atoms): 26 to 52 s each on one H100.", "PBEsol points that settle a saddle, and its search for lower states, in the DFT code (73 atoms): 36 s on one H100.", "HSE06+D3(BJ) single point of a clean slab, with the search for lower states, in the DFT code (72 atoms): 25 s on one H200.", "HSE06+D3(BJ) states of a free atom in the DFT code (1 atoms): 177 s on 8 vCPUs (AMD EPYC).", "HSE06+D3(BJ) single point of a clean slab, for its band edges, in the DFT code (72 atoms): 11 s on one H200.", "HSE06+D3(BJ) single points, with the search for lower states, in the DFT code (73 atoms): 45 s on one H100."]}